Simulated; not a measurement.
{"formula": "Co5Ga6", "space_group": "Immm", "property": "Bader charges", "method": {"name": "r²SCAN, with Bader's analysis of the density", "program": "our DFT code", "known_error": "In our tests on over 100 crystals, our DFT code's and VASP's mean charges of an element differed by 0.01 e in the median, and by about 0.3 e at most, in perchlorates, where our DFT code's match a calculation with all the electrons."}, "notes": ["Sites are numbered by element in the order of the structure's list, and are given only where an element's atoms differ by 0.05 e or more.", "A Bader charge is not an oxidation state: in a salt it's usually smaller, and in an alloy it also counts how the atoms share the space.", "Our own script averages the atoms' charges, and gives any maximum of the density on a bond between two like atoms of a non-metal or metalloid to those atoms.", "Electrons between the atoms, as in an electride, count as an atom's unless the density has a maximum there.", "The remaining notes are on the crystal's structure and ground state.", "r²SCAN puts the magnetic metals Cr, Fe and Co too low in energy beside many of their compounds, so one that has been made can seem unstable, most of all where that element is among its competing phases.", "r²SCAN can give a metal moments that are too large, or that the real one lacks, and can choose the wrong order."], "caution": "The crystal's structure or ground state is in some doubt; see the notes after the results.", "structure": {"cell": {"a": 4.039, "b": 5.594, "c": 12.073}, "sites": [["Co", "2a", 0, 0, 0], ["Co", "4i", 0, 0, 0.3277], ["Co", "4j", 0.5, 0, 0.1626], ["Ga", "4h", 0, 0.2353, 0.5], ["Ga", "8l", 0, 0.2575, 0.1622]], "relaxed_in": "r²SCAN", "starting_structure": "a calculated one from the Alexandria database"}, "values": {"mean_charges_e": {"Co": -0.35, "Ga": 0.29}, "charges_of_unlike_sites_e": {"Co1": -0.41, "Co2": -0.41, "Co3": -0.26}, "mean_basin_volumes_Å3": {"Co": 12.2, "Ga": 12.6}}, "ground_state": {"method": "r²SCAN", "program": "our DFT code", "energy_above_hull_meV_per_atom": 11, "magnetic_order": "antiferromagnetic"}, "notes_on_the_results": {"notes": ["The remaining notes are on the crystal's structure and ground state.", "In its magnetic order, a distortion strains the crystal by up to 0.5% and shifts atoms by up to 0.01 Å, which is averaged out in the structure that is given."]}, "run_times": {"this_property": ["Our DFT code, r²SCAN single point with Bader charges (22 atoms, 400 k-points, spin-polarised): 2.1 min on 16 vCPUs (AMD EPYC)."]}}